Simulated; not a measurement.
{"formula": "NaYO2", "space_group": "R-3m", "property": "effective masses", "method": {"name": "r²SCAN without spin–orbit coupling or phonons, as the bare bands' conductivity masses, averaged over each edge's carriers at 300 K", "program": "The DFT code and BoltzTraP2 26.3.1", "known_error": "We have no test on bands as narrow as its holes', whose masses depend strongly on the functional, and whose real carriers often hop as small polarons, while in our tests the electrons' masses of 12 semiconductors were 8% off HSE06's."}, "notes": ["A carrier's mass is the harmonic mean over directions.", "The distance to the next band is the least at one k-point, among the states within 0.1 eV of the edge.", "Coordinates of k are in the reciprocal axes of the conventional cell.", "The remaining notes are on the crystal's structure and ground state.", "The gap in r²SCAN is typically 20 to 30% too narrow, by our tests."], "caution": "Some of these results are doubtful; see the notes after them.", "values": {"electron_mass_mₑ": 0.88, "electron_masses_by_direction_mₑ": {"in the ab plane": 0.8, "along c": 1.1}, "electron_density_of_states_mass_mₑ": 2.2, "effective_density_of_conduction_states_at_300_K_per_cm3": 8.1e+19, "conduction_bottom_at": "zone-boundary point k = (0, 0.5, 1)", "distance_to_the_next_conduction_band_eV": 1.63, "hole_mass_mₑ": 3.2, "hole_masses_by_direction_mₑ": {"in the ab plane": 3.0, "along c": 3.6}, "hole_density_of_states_mass_mₑ": 13, "effective_density_of_valence_states_at_300_K_per_cm3": 1.1e+21, "valence_top_at": "near k = (0.12, 0.11, 0.02)", "distance_to_the_next_valence_band_eV": 0.0}, "structure": {"cell": {"a": 3.402, "c": 16.491}, "sites": [["Na", "3a", 0, 0, 0], ["Y", "3b", 0, 0, 0.5], ["O", "6c", 0, 0, 0.2377]], "relaxed_in": "r²SCAN", "starting_structure": "a calculated one from the Alexandria database"}, "ground_state": {"method": "r²SCAN", "program": "dft", "energy_above_hull_meV_per_atom": 10, "magnetic_order": "none"}, "notes_on_the_results": {"notes": ["HSE06 puts the conduction bottom at Γ, so the electrons' masses may differ from these.", "The remaining notes are on the crystal's structure and ground state.", "The crystal lies 10 meV per atom above another structure of this formula, a measured one (COD 2106965) in space group C2/c."]}, "run_times": {"this_property": ["r²SCAN single point with band energies, 6 runs (4 atoms, 196 k-points): from 5 s (bands at 1 k-point) to 12 s (bands at 320 k-points) on 4 vCPUs (Intel Xeon), summing to 52 s.", "BoltzTraP2, band interpolation and Boltzmann transport (4 atoms, 4 bands, 601 irreducible k-points): 10 s on 4 vCPUs (AMD EPYC).", "Together these used 4.1 vCPU-minutes."]}}